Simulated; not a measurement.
{"material": "amorphous Sb₁₇Ge₁₅Te₄₇S₂₁", "nominal_atomic_percent": {"Ge": 15.0, "S": 21.0, "Sb": 17.0, "Te": 47.0}, "how_its_cells_were_made": "A learned potential (a NEP) cooled 6 melts of about 100 atoms (starting temperature 1200 K) at 0.7 K/ps, under 0.3 GPa, and another, PET-MAD, annealed them. VASP, in r²SCAN+rVV10 without spin, then relaxed each glass's atoms and volume at 0 K. The melts were cooled under a load, which was chosen to bring six trial glasses near their measured densities. So fast a quench leaves more disorder than a real glass has, and the composition may really crystallise or unmix.", "cell": "Number 6 of 6. One cell's values scatter about the glass's.", "atoms_in_the_cell": {"Ge": 15, "S": 21, "Sb": 18, "Te": 48}, "structure": {"method": "A learned potential's quench, last relaxed in r²SCAN+rVV10 by our DFT code.", "cubic_cell_side_angstrom": 14.939, "positions_angstrom": {"Ge": [[8.66, 6.39, 4.54], [7.45, 11.3, 12.33], [5.68, 7.28, 13.08], [13.68, 12.03, 6.2], [6.59, 14.78, 3.25], [8.51, 7.89, 7.86], [6.66, 0.33, 10.23], [8.91, 8.37, 11.72], [3.29, 7.24, 2.96], [6.83, 14.92, 14.45], [2.45, 5.51, 6.08], [12.35, 14.73, 3.64], [13.23, 5.74, 2.04], [0.17, 13.06, 2.21], [2.94, 5.25, 13.92]], "S": [[5.19, 13.08, 3.3], [5.1, 5.89, 14.72], [11.72, 4.3, 2.87], [5.44, 13.21, 14.42], [6.28, 1.3, 4.89], [1.91, 7.83, 1.28], [1.69, 1.25, 11.78], [3.72, 6.02, 7.87], [2.24, 7.42, 4.93], [7.31, 9.52, 10.74], [10.2, 6.66, 6.26], [0.09, 4.26, 12.82], [14.58, 14.47, 3.92], [12.33, 13.08, 7.86], [7.25, 6.16, 8.92], [8.53, 13.72, 3.64], [9.8, 2.92, 14.77], [9.64, 7.51, 2.85], [8.09, 11.17, 1.57], [6.51, 1.2, 1.44], [12.23, 0.47, 1.52]], "Sb": [[5.98, 5.37, 7.01], [13.01, 8.87, 12.85], [1.36, 11.47, 8.43], [10.2, 2.04, 12.44], [11.38, 8.54, 4.98], [7.19, 11.59, 3.82], [11.31, 10.57, 8.91], [2.83, 1.39, 2.74], [3.91, 14.16, 12.67], [10.35, 13.68, 6.45], [7.38, 8.99, 0.73], [9.8, 1.06, 1.44], [5.09, 14.73, 6.48], [0.97, 4.01, 10.55], [0.72, 2.12, 13.91], [14.8, 14.8, 10.82], [2.54, 10.23, 1.25], [9.86, 5.25, 1.55]], "Te": [[9.57, 9.84, 13.8], [8.29, 3.97, 3.92], [8.29, 3.22, 8.73], [5.08, 1.76, 8.6], [5.21, 9.83, 7.95], [0.71, 4.79, 1.69], [4.78, 9.41, 2.9], [9.13, 0.53, 9.14], [11.32, 1.28, 5.42], [3.37, 2.69, 14.79], [5.38, 12.95, 10.45], [3.8, 3.69, 4.8], [13.62, 10.82, 10.76], [10.83, 4.2, 9.01], [0.05, 4.74, 6.7], [6.65, 7.76, 5.46], [14.06, 9.88, 0.39], [4.92, 5.22, 2.77], [11.62, 12.25, 4.2], [10.74, 7.84, 9.93], [13.72, 7.43, 3.95], [7.17, 11.79, 7.77], [13.2, 12.54, 0.44], [13.29, 9.33, 7.05], [12.06, 6.39, 14.77], [6.34, 1.74, 12.52], [9.26, 10.58, 6.36], [3.26, 10.96, 6.35], [3.12, 10.6, 10.58], [5.29, 9.76, 13.86], [1.79, 14.24, 8.73], [2.13, 14.14, 0.93], [11.16, 4.64, 11.73], [0.28, 6.73, 10.01], [0.18, 2.31, 2.9], [11.95, 13.08, 11.84], [0.67, 7.9, 12.5], [9.27, 14.07, 14.37], [13.57, 1.96, 9.37], [8.03, 6.16, 12.75], [0.56, 1.96, 7.29], [1.96, 12.05, 12.65], [4.08, 7.15, 11.03], [3.9, 4.44, 11.42], [0.96, 10.97, 3.52], [9.53, 12.46, 10.63], [12.67, 0.92, 13.06], [2.53, 0.06, 5.36]]}}, "density": {"method": "The volume that VASP's r²SCAN+rVV10 gave after the learned potential's quench.", "known_error": "It was about 4% under the measured density in 32 chalcogenide glasses and films.", "g_per_cm3": 5.02}, "thermal_conductivity": {"method": "Calculated by the harmonic theory of Allen and Feldman, in r²SCAN+rVV10 without spin, by our plane-wave PAW DFT code. That relaxed the cell's atoms again at its volume, to 0.003 eV/Å, and found its force constants by perturbation theory, at 300 eV and Γ. They were interpolated to 4×4×4 wavevectors, with the long-ranged forces of the Born charges. A mode's diffusivity sums its couplings to the others by the heat flux, and we gave that sum's delta function a Gaussian's standard deviation of 0.33 meV, which is four spacings of the lower half of the modes. The modes have Bose–Einstein statistics, and the structure is frozen at every temperature. Anharmonicity, the long free paths of sound waves, any electrons' heat and a film's interfaces are left out.", "known_error": "It usually reads low, and it failed its check on changes. For about 35 chalcogenide glasses and films at room temperature, it gave a median of about 0.75 of the measured value, and 0.6 to 1.15 for eight in ten. Most bulk selenides read about 0.7, as did Ge₂Sb₂Te₅, the best-measured film, while one laboratory's films and two Te-rich glasses mostly read high. It followed the changes among bulk Ge–Ga–Se glasses, but among like tellurides it did worse than assuming none. Other temperatures are unchecked, and many such glasses soften or crystallise below 600 K.", "at_300_k_w_per_m_k": 0.14, "along_x_y_and_z_at_300_k_w_per_m_k": [0.126, 0.142, 0.151], "by_temperature_w_per_m_k": {"100 K": 0.13, "150 K": 0.136, "200 K": 0.138, "250 K": 0.139, "300 K": 0.14, "400 K": 0.141, "500 K": 0.141, "600 K": 0.141}}, "dielectric_response": {"method": "Perturbation theory in r²SCAN+rVV10 by our DFT code, on one shifted k-point, with the ions' part from the harmonic modes at Γ. One soft mode can dominate that part in a cell.", "known_error": "These weren't checked against measurements, and defect levels in a quenched cell's gap can inflate them. In 99 chalcogenide cells the electronic constant was a median 6% above that of a method in VASP, and the static one 9%. In this cell, the program warned that the k-points may be too few for this response.", "electronic_dielectric_constant": 13.4, "static_dielectric_constant": 30.5, "mean_born_charges_e": {"Ge": 2.52, "S": -2.22, "Sb": 3.43, "Te": -1.11}}, "run_times": ["r²SCAN+rVV10 relaxation, perturbation theory with a field and Allen–Feldman sums in our DFT code (102 atoms): 2,120 s on 16 vCPUs (AMD EPYC)."]}